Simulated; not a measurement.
{"material": "amorphous Si₀.₆La₀.₄O₁.₈ on monolayer MoTe₂", "family": "amorphous insulators on monolayer channels", "design": {"channel": "MoTe2", "host": "Si", "guest": "La", "share": 0.4, "nitrogen": 0}, "what": "one periodic stack of amorphous Si₀.₆La₀.₄O₁.₈ and monolayer MoTe₂, with two interfaces", "formula": "La20Mo12H8O94Si30Te24", "method": "A stack is periodic, with one perfect trigonal prismatic sheet of 12 formula units between the two faces of a film of the insulator. The film was melted and quenched alone by the learned potential PET-MAD, with every mass set to 25 u, and four hydrogens on each face, which extra anions balance (two H₂O in an oxide). Restraints kept it within 21 Å, the anions apart, and each hydrogen on an anion near its face. That potential, with D3's dispersion, laid the sheet on the film and set the stack's height. Then r²SCAN+rVV10 relaxed its atoms for up to about eight steps at Γ, and r²SCAN at one other k-point lined up the sheet and the film's middle by the potentials at their atoms. The insulator's edges are medians over 6 cells of the glass alone, which PET-MAD quenched and r²SCAN relaxed. They are from PBE0 with 1/ε∞ of exact exchange, in one snapshot of PET-MAD's zero-point and 300 K vibrations. The sheet is cut from the 2H crystal, as r²SCAN+rVV10 relaxes that. Its edges are the free sheet's in HSE06, each moved as spin–orbit coupling moves r²SCAN's. The code is our DFT code, but for the crystal, the spin–orbit shifts and the glass's ε∞, which are VASP's.", "check_against_measurements": {"summary": "This method failed its check, against 20 barriers for holes by photoemission on MoS₂ and WS₂ of one or more layers. A change of insulator was 1.31 eV off (root mean square), where 0.5 was allowed and predicting no change gives 1.28. The values were 1.0 eV off, and the worst, one each of TiO₂ and ZnO, 2.5 eV. Three changes of channel on silica were 0.95 eV off, against 0.57. Six conduction edges by internal photoemission were from 0.4 eV too low to 1.4 eV too high. These figures are from before hydrogen was tethered to the anions in the melt. The channel's gap, which the barrier for electrons subtracts, is unchecked, as are the density, the permittivity and the bonds.", "properties": {}}, "caveats": ["The barriers rest on the dipoles of the film's faces, which the potential and the assumed amount of hydrogen set, and the standard errors leave that out. The potential feels no long-range field, and nothing keeps a film unpolarised. So a stack's barriers are for the film's middle, between faces whose own can differ by 2 eV. An insulator that is grown on a sheet may meet it quite differently, and its screening of the sheet's gap isn't included.", "A stack has a gap if r²SCAN gives it over 0.3 eV at its one k-point. The others are averaged in, and the mean is unsound if they are the majority.", "By our own rule, a cell is partly crystallised if its cations' strongest Bragg peak is over half a perfect crystal's. Glassy ones have 0.15 to 0.4 of it, and some lie between.", "The hybrid's gaps of these glasses can miss those of real films by about 2 eV either way. Silica's is 9.9 eV against a measured 8.9 (Afanas'ev and Stesmans, 2000).", "The quick quench leaves defects in some films, such as molecules of water, or silicon with under four anions."], "against_photoemission": "This very pair wasn't compared. In the check's SiO₂ on multilayer MoTe₂, the insulator's conduction edge over the channel's valence edge is 0.28 eV below one group's measured value. This design may miss by another amount.", "this_stack": {"electron_barrier_ev": 2.288, "hole_barrier_ev": 3.692, "r2scan_gap_at_one_k_point_ev": 1.512}, "mean_of_all_stacks": {"electron_barrier_ev": 2.613, "hole_barrier_ev": 3.368, "percent_with_a_gap": 100.0}, "partly_crystallised": false, "strongest_bragg_peak_of_the_cations": 0.156, "closest_pair_across_without_hydrogen": {"atoms": "Te–O", "angstrom": 3.14}, "hydrogens_on_no_anion": 0, "oxygens_with_two_or_more_hydrogens": 0, "silicons_with_under_four_anions": 0, "quench_ps": 15.0, "structure_from_learned_potential": {"lattice_angstrom": [[12.271, 0.0, 0.0], [-6.135, 10.627, 0.0], [0.0, 0.0, 25.692]], "sites_fractional": [["Mo", 0.2104, 0.6613, 0.0639], ["Te", 0.8776, 0.3274, 0.9948], ["Te", 0.8768, 0.3277, 0.1336], ["Mo", 0.3766, 0.9943, 0.0621], ["Te", 0.0436, 0.6607, 0.9936], ["Te", 0.0435, 0.6632, 0.1331], ["Mo", 0.2126, 0.1626, 0.0611], ["Te", 0.8756, 0.8278, 0.9923], ["Te", 0.876, 0.8278, 0.1325], ["Mo", 0.3771, 0.4939, 0.063], ["Te", 0.0426, 0.162, 0.993], ["Te", 0.0446, 0.1592, 0.1298], ["Mo", 0.5433, 0.8278, 0.063], ["Te", 0.2107, 0.4941, 0.994], ["Te", 0.2117, 0.4948, 0.1339], ["Mo", 0.5431, 0.3282, 0.0623], ["Te", 0.2091, 0.9948, 0.9918], ["Te", 0.2114, 0.9961, 0.1316], ["Mo", 0.7101, 0.6612, 0.0624], ["Te", 0.3781, 0.3296, 0.9912], ["Te", 0.3767, 0.3268, 0.1323], ["Mo", 0.8747, 0.9931, 0.0624], ["Te", 0.5429, 0.6608, 0.9928], ["Te", 0.5438, 0.6612, 0.1325], ["Mo", 0.7103, 0.1604, 0.0637], ["Te", 0.3761, 0.8258, 0.9932], ["Te", 0.3775, 0.8293, 0.1329], ["Mo", 0.877, 0.4948, 0.0637], ["Te", 0.5451, 0.1618, 0.9929], ["Te", 0.5422, 0.1607, 0.1323], ["Mo", 0.0431, 0.8291, 0.0624], ["Te", 0.7116, 0.4944, 0.9926], ["Te", 0.7089, 0.4943, 0.1325], ["Mo", 0.0444, 0.3291, 0.0637], ["Te", 0.7092, 0.9945, 0.9928], ["Te", 0.7096, 0.9935, 0.1332], ["O", 0.9453, 0.8771, 0.4843], ["O", 0.9953, 0.5783, 0.6635], ["O", 0.0905, 0.0295, 0.2471], ["Si", 0.7028, 0.476, 0.6408], ["Si", 0.8182, 0.1436, 0.2745], ["O", 0.9805, 0.6417, 0.8387], ["Si", 0.1259, 0.4883, 0.7732], ["O", 0.2405, 0.995, 0.477], ["O", 0.3219, 0.7417, 0.6042], ["O", 0.4201, 0.5078, 0.8606], ["Si", 0.6707, 0.966, 0.3272], ["O", 0.7953, 0.1231, 0.7318], ["O", 0.648, 0.2613, 0.3995], ["Si", 0.9522, 0.3709, 0.3286], ["O", 0.4488, 0.6848, 0.4765], ["La", 0.8063, 0.7229, 0.5452], ["O", 0.4997, 0.3157, 0.4545], ["La", 0.6287, 0.9325, 0.4678], ["O", 0.0426, 0.1747, 0.7759], ["O", 0.0592, 0.6113, 0.4017], ["O", 0.4927, 0.0903, 0.4685], ["La", 0.1267, 0.033, 0.5415], ["La", 0.2633, 0.6283, 0.4253], ["Si", 0.4426, 0.8313, 0.6371], ["Si", 0.0374, 0.2933, 0.5927], ["O", 0.6811, 0.838, 0.5508], ["Si", 0.3517, 0.9896, 0.4441], ["O", 0.5572, 0.4376, 0.6519], ["Si", 0.016, 0.637, 0.3447], ["O", 0.8297, 0.0345, 0.8228], ["La", 0.8543, 0.3182, 0.7054], ["Si", 0.4577, 0.561, 0.4849], ["O", 0.8266, 0.9784, 0.4324], ["Si", 0.9264, 0.0182, 0.6308], ["O", 0.2538, 0.9769, 0.6115], ["La", 0.1684, 0.9915, 0.3265], ["O", 0.23, 0.4745, 0.805], ["O", 0.7818, 0.7471, 0.412], ["Si", 0.4263, 0.3004, 0.295], ["Si", 0.1843, 0.3462, 0.493], ["O", 0.8274, 0.0544, 0.3241], ["O", 0.4123, 0.6537, 0.2504], ["O", 0.5903, 0.4365, 0.8704], ["O", 0.4432, 0.6883, 0.7933], ["Si", 0.0771, 0.7122, 0.7897], ["O", 0.5778, 0.5739, 0.5157], ["O", 0.9229, 0.337, 0.3899], ["O", 0.9118, 0.1619, 0.2297], ["O", 0.9159, 0.2972, 0.6127], ["O", 0.5773, 0.1771, 0.855], ["O", 0.5582, 0.9494, 0.5998], ["O", 0.6861, 0.8718, 0.7512], ["Si", 0.3654, 0.1236, 0.6127], ["Si", 0.8905, 0.8919, 0.4279], ["O", 0.0093, 0.7331, 0.7387], ["Si", 0.9651, 0.3516, 0.859], ["O", 0.7342, 0.1051, 0.5106], ["O", 0.3664, 0.6603, 0.3518], ["O", 0.8251, 0.3183, 0.8708], ["Si", 0.7353, 0.0107, 0.773], ["O", 0.1911, 0.265, 0.6983], ["O", 0.3621, 0.3625, 0.2625], ["O", 0.8231, 0.2715, 0.2964], ["Si", 0.4836, 0.4317, 0.8337], ["O", 0.1658, 0.3943, 0.6236], ["O", 0.1925, 0.8506, 0.8013], ["O", 0.0578, 0.4872, 0.8877], ["O", 0.362, 0.4933, 0.6952], ["O", 0.0829, 0.5873, 0.5018], ["O", 0.4016, 0.8503, 0.2911], ["La", 0.7435, 0.4259, 0.8276], ["O", 0.1887, 0.0793, 0.7466], ["O", 0.1176, 0.7709, 0.3224], ["O", 0.1599, 0.4014, 0.4402], ["O", 0.7812, 0.9888, 0.6332], ["O", 0.308, 0.2087, 0.5893], ["Si", 0.0968, 0.1316, 0.7284], ["O", 0.057, 0.3325, 0.3158], ["O", 0.3777, 0.2877, 0.8165], ["O", 0.5476, 0.7766, 0.6437], ["O", 0.0096, 0.9526, 0.3896], ["O", 0.1504, 0.2028, 0.4844], ["La", 0.6908, 0.1871, 0.5762], ["O", 0.6609, 0.0468, 0.275], ["Si", 0.4409, 0.7402, 0.3025], ["O", 0.987, 0.3889, 0.7954], ["O", 0.7944, 0.6061, 0.676], ["O", 0.6085, 0.0173, 0.7974], ["O", 0.3186, 0.844, 0.4501], ["O", 0.3402, 0.9636, 0.8852], ["Si", 0.5691, 0.1293, 0.7935], ["Si", 0.9806, 0.1204, 0.8336], ["La", 0.5071, 0.3728, 0.5517], ["O", 0.5788, 0.3457, 0.2829], ["Si", 0.9136, 0.6045, 0.7044], ["Si", 0.5851, 0.2414, 0.4552], ["O", 0.401, 0.1474, 0.6747], ["O", 0.6519, 0.5044, 0.3904], ["O", 0.3714, 0.15, 0.2893], ["La", 0.2691, 0.9454, 0.7052], ["Si", 0.6533, 0.8872, 0.6031], ["Si", 0.507, 0.4115, 0.4067], ["O", 0.0297, 0.7641, 0.5502], ["La", 0.0268, 0.1846, 0.3928], ["O", 0.682, 0.312, 0.5029], ["O", 0.0007, 0.243, 0.8679], ["O", 0.9849, 0.5114, 0.311], ["O", 0.8474, 0.5972, 0.4581], ["O", 0.4203, 0.0548, 0.7792], ["O", 0.0158, 0.1501, 0.5984], ["O", 0.937, 0.9127, 0.5988], ["Si", 0.3554, 0.5826, 0.8361], ["O", 0.7265, 0.5164, 0.58], ["O", 0.7274, 0.3601, 0.65], ["La", 0.9078, 0.4283, 0.4623], ["O", 0.1505, 0.1739, 0.3353], ["O", 0.3109, 0.656, 0.8746], ["La", 0.0794, 0.7716, 0.4646], ["O", 0.6115, 0.995, 0.377], ["La", 0.2476, 0.0732, 0.8398], ["O", 0.6587, 0.2552, 0.7618], ["La", 0.1122, 0.6512, 0.5863], ["La", 0.5643, 0.675, 0.7266], ["O", 0.4122, 0.8743, 0.6914], ["Si", 0.217, 0.4065, 0.6822], ["O", 0.0557, 0.0573, 0.858], ["O", 0.1216, 0.4417, 0.7139], ["La", 0.3856, 0.8447, 0.8262], ["La", 0.4158, 0.3183, 0.7196], ["O", 0.5486, 0.497, 0.7769], ["O", 0.9876, 0.0384, 0.6887], ["O", 0.4306, 0.3286, 0.3581], ["O", 0.0754, 0.3417, 0.5333], ["O", 0.1485, 0.6316, 0.7753], ["O", 0.3308, 0.4414, 0.5152], ["O", 0.4932, 0.1721, 0.5797], ["O", 0.4479, 0.4939, 0.4282], ["La", 0.5407, 0.1313, 0.3301], ["O", 0.881, 0.6333, 0.3559], ["Si", 0.7902, 0.6194, 0.4046], ["O", 0.5958, 0.8191, 0.3118], ["O", 0.8571, 0.4972, 0.7486], ["O", 0.3553, 0.0286, 0.3834], ["La", 0.137, 0.2447, 0.2559], ["H", 0.6418, 0.4269, 0.2958], ["H", 0.3129, 0.8181, 0.2986], ["H", 0.4072, 0.573, 0.2556], ["H", 0.0311, 0.9684, 0.2232], ["H", 0.1503, 0.5346, 0.8873], ["H", 0.4077, 0.0204, 0.908], ["H", 0.6533, 0.1902, 0.8728], ["H", 0.0153, 0.6072, 0.8642]]}, "structure_after_r2scan": {"lattice_angstrom": [[12.271, 0.0, 0.0], [-6.135, 10.627, 0.0], [0.0, 0.0, 25.692]], "sites_fractional": [["Mo", 0.2518, 0.659, 0.0613], ["Te", 0.9153, 0.3243, 0.9931], ["Te", 0.9159, 0.3287, 0.1316], ["Mo", 0.4136, 0.9897, 0.061], ["Te", 0.0847, 0.6622, 0.9919], ["Te", 0.0837, 0.6605, 0.1308], ["Mo", 0.2538, 0.1605, 0.0616], ["Te", 0.9157, 0.826, 0.9906], ["Te", 0.9144, 0.8243, 0.1312], ["Mo", 0.4148, 0.4898, 0.0611], ["Te", 0.0834, 0.1605, 0.9926], ["Te", 0.0832, 0.1596, 0.1282], ["Mo", 0.5834, 0.8263, 0.0609], ["Te", 0.25, 0.4919, 0.9909], ["Te", 0.251, 0.4929, 0.1322], ["Mo", 0.5841, 0.3279, 0.0605], ["Te", 0.2484, 0.9943, 0.9912], ["Te", 0.2504, 0.9928, 0.1321], ["Mo", 0.7504, 0.6579, 0.0606], ["Te", 0.4168, 0.3254, 0.9902], ["Te", 0.4189, 0.3265, 0.1318], ["Mo", 0.9123, 0.9895, 0.0612], ["Te", 0.5823, 0.6579, 0.991], ["Te", 0.5829, 0.6579, 0.1305], ["Mo", 0.7509, 0.1565, 0.0623], ["Te", 0.417, 0.8247, 0.991], ["Te", 0.4172, 0.8257, 0.1317], ["Mo", 0.9154, 0.4934, 0.0609], ["Te", 0.5839, 0.1576, 0.9924], ["Te", 0.5821, 0.1586, 0.1307], ["Mo", 0.083, 0.829, 0.0614], ["Te", 0.7513, 0.4929, 0.9899], ["Te", 0.7497, 0.4925, 0.1314], ["Mo", 0.0839, 0.33, 0.0617], ["Te", 0.7495, 0.9922, 0.9904], ["Te", 0.7475, 0.989, 0.1323], ["O", 0.9187, 0.8909, 0.4845], ["O", 0.0117, 0.6261, 0.6553], ["O", 0.0828, 0.0318, 0.2457], ["Si", 0.7015, 0.4785, 0.6419], ["Si", 0.7997, 0.1427, 0.2721], ["O", 0.9847, 0.6459, 0.8392], ["Si", 0.1192, 0.4805, 0.7749], ["O", 0.2275, 0.0048, 0.4711], ["O", 0.3263, 0.7597, 0.6134], ["O", 0.4204, 0.5088, 0.86], ["Si", 0.6543, 0.965, 0.3253], ["O", 0.7837, 0.1141, 0.7358], ["O", 0.6287, 0.2628, 0.3975], ["Si", 0.9268, 0.371, 0.327], ["O", 0.4385, 0.6903, 0.4769], ["La", 0.795, 0.7276, 0.5437], ["O", 0.4861, 0.3165, 0.4571], ["La", 0.6174, 0.9308, 0.4644], ["O", 0.0356, 0.172, 0.7769], ["O", 0.0432, 0.6119, 0.399], ["O", 0.48, 0.0933, 0.468], ["La", 0.1085, 0.0355, 0.5368], ["La", 0.2518, 0.6388, 0.4261], ["Si", 0.4461, 0.8416, 0.6477], ["Si", 0.027, 0.2866, 0.5969], ["O", 0.6709, 0.8409, 0.5551], ["Si", 0.3409, 0.996, 0.4415], ["O", 0.554, 0.4305, 0.6544], ["Si", 0.993, 0.6367, 0.3431], ["O", 0.8272, 0.0299, 0.8262], ["La", 0.8443, 0.3078, 0.7081], ["Si", 0.4365, 0.5607, 0.4876], ["O", 0.8163, 0.9846, 0.4222], ["Si", 0.9249, 0.0132, 0.6338], ["O", 0.2456, 0.9631, 0.6078], ["La", 0.1549, 0.9937, 0.3253], ["O", 0.2143, 0.4609, 0.8109], ["O", 0.7551, 0.7449, 0.4146], ["Si", 0.4093, 0.3058, 0.2967], ["Si", 0.1575, 0.3523, 0.4941], ["O", 0.811, 0.0581, 0.3223], ["O", 0.4111, 0.6307, 0.255], ["O", 0.6034, 0.4551, 0.8708], ["O", 0.4195, 0.6591, 0.7837], ["Si", 0.0796, 0.7114, 0.7893], ["O", 0.5532, 0.5694, 0.52], ["O", 0.8974, 0.3382, 0.3884], ["O", 0.896, 0.1629, 0.2282], ["O", 0.9033, 0.2801, 0.6202], ["O", 0.5644, 0.2083, 0.8528], ["O", 0.5632, 0.9627, 0.6118], ["O", 0.6462, 0.8657, 0.7648], ["Si", 0.3519, 0.1123, 0.6088], ["Si", 0.8718, 0.8906, 0.425], ["O", 0.0078, 0.7382, 0.7409], ["Si", 0.9596, 0.3491, 0.8607], ["O", 0.7167, 0.0941, 0.5118], ["O", 0.3591, 0.6617, 0.354], ["O", 0.8211, 0.3225, 0.8716], ["Si", 0.724, 0.0115, 0.7809], ["O", 0.1925, 0.2611, 0.7016], ["O", 0.3403, 0.366, 0.2658], ["O", 0.8, 0.2693, 0.294], ["Si", 0.4891, 0.4359, 0.8351], ["O", 0.1597, 0.3823, 0.6256], ["O", 0.1996, 0.8488, 0.798], ["O", 0.0561, 0.4855, 0.8884], ["O", 0.3633, 0.4872, 0.6939], ["O", 0.0808, 0.6101, 0.5004], ["O", 0.3901, 0.8308, 0.2827], ["La", 0.7505, 0.4359, 0.8274], ["O", 0.1871, 0.0768, 0.7513], ["O", 0.0936, 0.7715, 0.3216], ["O", 0.1232, 0.41, 0.4442], ["O", 0.7802, 0.9821, 0.6398], ["O", 0.2963, 0.1965, 0.5828], ["Si", 0.096, 0.1291, 0.7319], ["O", 0.0346, 0.3358, 0.3148], ["O", 0.3844, 0.2902, 0.8195], ["O", 0.5454, 0.7806, 0.6496], ["O", 0.9926, 0.9186, 0.3908], ["O", 0.1272, 0.2113, 0.4812], ["La", 0.6863, 0.1907, 0.576], ["O", 0.6428, 0.0433, 0.2724], ["Si", 0.4328, 0.728, 0.302], ["O", 0.9786, 0.3829, 0.7962], ["O", 0.79, 0.6063, 0.6788], ["O", 0.6106, 0.0402, 0.8069], ["O", 0.3039, 0.8495, 0.4496], ["O", 0.3684, 0.9613, 0.876], ["Si", 0.5615, 0.1426, 0.7957], ["Si", 0.9797, 0.1188, 0.8357], ["La", 0.4999, 0.3732, 0.5547], ["O", 0.5619, 0.3563, 0.2839], ["Si", 0.9207, 0.6154, 0.7016], ["Si", 0.5738, 0.2442, 0.4547], ["O", 0.3785, 0.1393, 0.6713], ["O", 0.631, 0.5041, 0.3926], ["O", 0.3576, 0.1567, 0.2892], ["La", 0.255, 0.9421, 0.7062], ["Si", 0.6505, 0.8917, 0.6086], ["Si", 0.4867, 0.4096, 0.4094], ["O", 0.0261, 0.7949, 0.5395], ["La", 0.004, 0.1953, 0.393], ["O", 0.675, 0.3129, 0.5015], ["O", 0.9948, 0.24, 0.8697], ["O", 0.9569, 0.5107, 0.3089], ["O", 0.8313, 0.6029, 0.4595], ["O", 0.4167, 0.0667, 0.7759], ["O", 0.0089, 0.1436, 0.5993], ["O", 0.9314, 0.9065, 0.6012], ["Si", 0.3477, 0.5747, 0.8347], ["O", 0.7181, 0.5233, 0.5814], ["O", 0.7341, 0.3671, 0.6478], ["La", 0.9102, 0.4427, 0.4632], ["O", 0.1183, 0.1652, 0.3368], ["O", 0.3209, 0.6661, 0.8698], ["La", 0.0613, 0.7862, 0.4539], ["O", 0.5939, 0.994, 0.3749], ["La", 0.2585, 0.0722, 0.8436], ["O", 0.6518, 0.2638, 0.7607], ["La", 0.1331, 0.7116, 0.5807], ["La", 0.5635, 0.6686, 0.7273], ["O", 0.4127, 0.8775, 0.7036], ["Si", 0.2167, 0.4012, 0.6836], ["O", 0.0618, 0.0608, 0.858], ["O", 0.1216, 0.4367, 0.7156], ["La", 0.4, 0.8407, 0.8105], ["La", 0.4166, 0.3102, 0.7231], ["O", 0.5512, 0.4961, 0.7769], ["O", 0.9909, 0.0344, 0.6907], ["O", 0.4097, 0.3279, 0.3604], ["O", 0.051, 0.3394, 0.5377], ["O", 0.1446, 0.6252, 0.7745], ["O", 0.3022, 0.4501, 0.5158], ["O", 0.4873, 0.169, 0.5806], ["O", 0.4257, 0.4896, 0.4317], ["La", 0.5317, 0.1406, 0.3268], ["O", 0.86, 0.6341, 0.3579], ["Si", 0.7684, 0.6194, 0.4063], ["O", 0.5874, 0.8176, 0.3117], ["O", 0.8751, 0.5021, 0.7431], ["O", 0.347, 0.0303, 0.3803], ["La", 0.116, 0.2423, 0.2563], ["H", 0.6251, 0.4396, 0.2946], ["H", 0.3011, 0.7992, 0.2877], ["H", 0.3941, 0.5457, 0.2627], ["H", 0.0318, 0.969, 0.2203], ["H", 0.1482, 0.53, 0.8883], ["H", 0.3802, 0.9539, 0.9129], ["H", 0.5958, 0.1795, 0.881], ["H", 0.0189, 0.6129, 0.8657]]}, "definitions": "The barrier for holes is the channel's valence edge less the insulator's, and that for electrons is the insulator's conduction edge less the channel's. By our own rule, the glass's valence edge passes over one filled level for every 20 anions, which in oxides usually puts it 0.2 to 0.7 eV under the highest, and with nitrogen can put it further. Its conduction edge passes over up to as many empty levels that are spread over fewer than ten atoms.", "run_times": ["r²SCAN and HSE06 on the channel in our DFT code, 2 runs (3 to 12 atoms): 17 to 235 s each on 16 vCPUs (AMD EPYC, Intel Xeon).", "melt, quench and vibrations of the glass with PET-MAD, 6 runs (112 atoms): 1,949 to 2,708 s each on 4 vCPUs (AMD EPYC).", "r²SCAN relaxation of the glass in our DFT code, 6 runs (112 atoms): 209 to 543 s each on 16 vCPUs (AMD EPYC).", "levels of the glass in our DFT code, once with HSE06 and twice with dielectric-dependent PBE0, 6 runs (112 atoms): 307 to 638 s each on 16 vCPUs (AMD EPYC).", "melt and quench of the film with PET-MAD, 16 runs (152 atoms): 1,329 to 2,670 s each on 4 vCPUs (AMD EPYC, Intel Xeon).", "relaxation of the sheet on the film with PET-MAD and D3, 16 runs (188 atoms): 580 to 954 s each on 4 vCPUs (AMD EPYC).", "r²SCAN+rVV10 relaxation of the stack in our DFT code, 16 runs (188 atoms): 109 to 526 s each on 16 vCPUs (AMD EPYC, Intel Xeon)."]}